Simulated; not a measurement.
{"formula": "LiBaYO3", "space_group": "Cmcm", "property": "Bader charges", "method": {"name": "r²SCAN, with Bader's analysis of the density", "program": "our DFT code", "known_error": "In our tests on over 100 crystals, our DFT code's and VASP's mean charges of an element differed by 0.01 e in the median, and by about 0.3 e at most, in perchlorates, where our DFT code's match a calculation with all the electrons."}, "notes": ["A Bader charge is not an oxidation state: in a salt it's usually smaller, and in an alloy it also counts how the atoms share the space.", "Our own script averages the atoms' charges, and gives any maximum of the density on a bond between two like atoms of a non-metal or metalloid to those atoms.", "The remaining notes are on the crystal's structure and ground state.", "The gap in r²SCAN is typically 20 to 30% too narrow, by our tests."], "structure": {"cell": {"a": 3.493, "b": 11.557, "c": 8.696}, "sites": [["Li", "4c", 0, 0.4677, 0.25], ["Ba", "4c", 0, 0.7408, 0.25], ["Y", "4a", 0, 0, 0], ["O", "4c", 0, 0.056, 0.25], ["O", "8f", 0, 0.3802, 0.0668]], "relaxed_in": "r²SCAN", "starting_structure": "a calculated one from the Alexandria database"}, "values": {"mean_charges_e": {"Li": 0.86, "Ba": 1.54, "Y": 2.15, "O": -1.52}, "mean_basin_volumes_Å3": {"Li": 2.7, "Ba": 23.7, "Y": 12.5, "O": 16.3}}, "ground_state": {"method": "r²SCAN", "program": "our DFT code", "energy_above_hull_meV_per_atom": 0, "magnetic_order": "none"}, "run_times": {"this_property": ["Our DFT code, r²SCAN single point with Bader charges (12 atoms, 288 k-points): 14 s on 4 vCPUs (Intel Xeon)."]}}